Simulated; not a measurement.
{"formula": "La2Si2O7", "space_group": "P2_1/c", "property": "core-level shift in X-ray photoemission", "of": {"line": "La 3d", "reference": "fcc lanthanum, in space group 225"}, "method": {"name": "r²SCAN without spin–orbit coupling, with a core electron taken out of one atom in a supercell of 88 atoms, and the valence electrons relaxed (ΔSCF). Our own script subtracts the reference crystal's result", "program": "VASP 6.6.1, with our DFT code and pydefect 0.10.1 for a charged supercell's images", "known_error": "We have set no line of La against a measurement, and it may miss by more than other elements' did. In our tests on 16 lines of oxides with a gap, 11 shifts were 0.4 to 1.5 eV above the measured ones, by 1.1 on average, and the others, which were Ti's and those of the narrow-gap Bi₂O₂Se, were up to 0.8 below them."}, "notes": ["The hole leaves the supercell charged. The screening part includes a correction of +0.57 eV for its periodic images, with the electrons' permittivity of 3.2 that our DFT code gives in r²SCAN.", "Counted from the valence band's top, as the known error's measurements of such crystals are too, a shift tells as much of that top as of the atom's charge. Counted from the Fermi level, as most spectra are, the line would lie higher by up to that top's real distance from the conduction band. The top is r²SCAN's, whose error differs between kinds of state, so a small shift between two crystals with unlike tops may be the functional's.", "A real line of La is often split, since a hole can change the filling of the f shell or couple to it, and this gives only one energy for it. The shell needn't screen the hole here as it does in the reference, which can itself shift the line by 1 eV or more. In our tests, a second code's shift was 0.7 eV lower than VASP's for La in LaN, and 1.2 for Ce in CeO₂.", "The sites of La are numbered as the structure lists them, and a value without a site is the mean over its atoms.", "A positive shift is a higher binding energy than the reference's. The initial-state part is from the level's depth in the ground state, and the screening part is positive where the hole is screened less well than in the reference. Satellites, vibrations and surfaces are left out.", "The level's depth is from the crystal's own cell, and the screening part from two runs of the supercell with the same settings, with the hole and without. There the hole's atom is a species of its own, and the others may have softer PAW files.", "The reference was calculated at its structure as relaxed in r²SCAN.", "The remaining notes are on the crystal's structure and ground state.", "The gap in r²SCAN is typically 20 to 30% too narrow, by our tests."], "caution": "The crystal's structure or ground state is in some doubt; see the notes after the results.", "values": {"binding_energy_shift_eV": 0.82, "initial_state_part_eV": -3.45, "screening_part_eV": 4.28, "binding_energy_shift_by_site_eV": {"La1": 0.97, "La2": 0.68}, "initial_state_part_by_site_eV": {"La1": -3.28, "La2": -3.63}, "screening_part_by_site_eV": {"La1": 4.25, "La2": 4.31}, "counted_from": "the valence band's top", "reference_counted_from": "the Fermi level"}, "structure": {"cell": {"a": 5.444, "b": 8.794, "c": 14.23, "beta": 112.09}, "sites": [["La", "4e", 0.0201, 0.189, 0.2673], ["La", "4e", 0.346, 0.1097, 0.5891], ["Si", "4e", 0.2945, 0.7431, 0.028], ["Si", "4e", 0.4113, 0.5094, 0.6795], ["O", "4e", 0.0754, 0.6529, 0.0598], ["O", "4e", 0.2277, 0.7339, 0.9077], ["O", "4e", 0.2462, 0.5856, 0.7417], ["O", "4e", 0.2738, 0.035, 0.7538], ["O", "4e", 0.3345, 0.1683, 0.1734], ["O", "4e", 0.3315, 0.5821, 0.5668], ["O", "4e", 0.4294, 0.1445, 0.4208]], "relaxed_in": "r²SCAN", "starting_structure": "a calculated one from the Materials Project"}, "ground_state": {"method": "r²SCAN", "program": "our DFT code", "energy_above_hull_meV_per_atom": 5, "magnetic_order": "none"}, "notes_on_the_results": {"notes": ["Only the shift is given, since we have no measured line of the reference to set a scale.", "The remaining notes are on the crystal's structure and ground state.", "The crystal lies 5 meV per atom above another structure of this formula, in space group P4_1."]}, "run_times": {"this_property": ["Our DFT code, r²SCAN DFPT permittivity and Born charges with their ground state (44 atoms, 20 k-points, further k-points of its own for the field's response): 27 s on 16 vCPUs (AMD EPYC).", "pydefect, image-charge correction: 1 s on 4 vCPUs (Intel Xeon).", "Its runs, timed or not, include those on its reference."]}}